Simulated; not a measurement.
{"formula": "BaAgScF6", "space_group": "P-31c", "property": "elastic stiffness", "method": {"name": "r²SCAN, from the stresses under strains of about 1% with the atoms relaxed, at 0 K", "program": "dft", "known_error": "In our tests of r²SCAN on semiconductors and insulators without moments, the bulk modulus was typically 6% from the measured one (167 crystals), and the shear modulus 4%, mostly too high (57)."}, "notes": ["The constants are the independent ones, in Voigt's notation, with x along a and y in the plane of a and b.", "The first three moduli are a polycrystal's, as Hill's means of Reuss's and Voigt's bounds, and they give the sound speeds and the Debye temperature. The hydrostatic bulk modulus is a single crystal's, in the limit of zero pressure. The minimum conductivity is Cahill's estimate of what vibrations alone would carry in the same solid fully disordered, at high temperature, and isn't the crystal's.", "An elastically stable crystal can still have unstable vibrations.", "The remaining notes are on the crystal's structure and ground state.", "r²SCAN puts Cu's and Ag's filled d levels too high, so such a compound's gap is typically 1 to 2 eV too narrow, and can close."], "caution": "Some of these results are doubtful; see the notes after them.", "values": {"bulk_modulus_GPa": 50.1, "shear_modulus_GPa": 12.5, "young_modulus_GPa": 34.7, "poisson_ratio": 0.38, "elastically_stable": true, "elastic_constants_GPa": {"C11": 73.2, "C12": 56.9, "C13": 42.6, "C33": 48.1, "C44": 25.2, "C15": 5.8}, "density_g_per_cm3": 4.14, "hydrostatic_bulk_modulus_GPa": 47.0, "bulk_modulus_bounds_GPa": [47.0, 53.2], "shear_modulus_bounds_GPa": [9.9, 15.2], "universal_anisotropy_index": 2.8, "bulk_over_shear_modulus": 4.0, "young_moduli_along_x_y_z_GPa": [21.8, 21.8, 20.2], "linear_compressibilities_along_x_y_z_per_TPa": [2.09, 2.09, 17.1], "longitudinal_sound_speed_km_per_s": 4.02, "transverse_sound_speed_km_per_s": 1.74, "mean_sound_speed_km_per_s": 1.97, "debye_temperature_K": 223, "minimum_lattice_thermal_conductivity_W_per_m_K": 0.61}, "structure": {"cell": {"a": 5.916, "c": 10.698}, "sites": [["Ag", "2c", "1/3", "2/3", 0.25], ["Ba", "2b", 0, 0, 0], ["Sc", "2d", "2/3", "1/3", 0.25], ["F", "12i", 0.0542, 0.3837, 0.6423]], "relaxed_in": "r²SCAN", "starting_structure": "a calculated one from the Alexandria database"}, "ground_state": {"method": "r²SCAN", "program": "dft", "energy_above_hull_meV_per_atom": 68, "magnetic_order": "none"}, "notes_on_the_results": {"notes": ["The crystal is so anisotropic that its polycrystal's shear modulus, and what follows from that, is only a rough guide."]}, "run_times": {"this_property": ["r²SCAN relaxation in a fixed cell for the elastic constants, 5 runs (18 atoms, 75 k-points): from 7 s (1 step) to 16 s (4 steps) on 16 vCPUs (AMD EPYC), summing to 66 s."]}}